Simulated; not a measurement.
{"series": "A metal's adatom takes a ligand from the terrace and desorbs (the metal and its face: Ru on Ru(0001); the atoms of that element that it already has: 0; its other ligands, which are O atoms: 3; the atoms of that element on the cell's terrace: 1)", "what_changes": "the element that it takes", "about": "These values are gathered from the members' own records, and the series may have further members that aren't given here. A pair of members is compared in the methods that have both. The methods disagree on it if two put it in opposite orders, each by more than any stated margin, and it's otherwise too close to tell if one is within that margin. Signs are counted likewise. A percentage is null where the mean size is within the margin. Agreement between methods doesn't show that they're right.", "quantities": [{"quantity": "the reaction energy of the ligand's uptake, to the lowest adsorbed product found, in eV", "methods_and_checks": ["Plane-wave PAW DFT on slabs in the DFT code, with no zero-point terms. A learned potential proposed the structures, r²SCAN+rVV10 converged them, and any other method is a single point on those. This sort of step hasn't been checked against measurements. In a related check of 14 measured bonds of H, O, Cl and I atoms to metals, r²SCAN+rVV10 overbound by a mean 12% (28% in the four with a halogen), where RPBE erred by 5%. RPBE has no dispersion term, so can put a state that dispersion binds, as it does a large adsorbed molecule, far too high. The methods' agreement is therefore also counted without it."], "members": [{"member": "F", "note": "Its own record lists a doubt. One of its adsorbed product's ligands still sits in a hollow of the terrace.", "r²SCAN+rVV10": 0.33, "rev-vdW-DF2": 0.29, "RPBE": 0.46}, {"member": "Cl", "note": "Its own record lists a doubt. One of its adsorbed product's ligands still sits in a hollow of the terrace.", "r²SCAN+rVV10": 0.63, "rev-vdW-DF2": 0.58, "RPBE": 0.7}], "agreement": {"margin": 0.03, "all methods but RPBE": {"on_each_member's_sign": {"agree": 2, "disagree": 0}, "on_each_pair's_order": {"agree": 1, "disagree": 0}}, "all methods": {"on_each_member's_sign": {"agree": 2, "disagree": 0}, "on_each_pair's_order": {"agree": 1, "disagree": 0}}, "rev-vdW-DF2 against r²SCAN+rVV10": {"on_each_member's_sign": {"agree": 2, "disagree": 0}, "on_each_pair's_order": {"agree": 1, "disagree": 0}, "mean_difference": -0.045, "mean_absolute_difference_as_percent_of_the_mean_size": 9.4, "mean_absolute_difference_in_changes_between_members_as_percent_of_their_mean_size": 3.3}, "RPBE against r²SCAN+rVV10": {"on_each_member's_sign": {"agree": 2, "disagree": 0}, "on_each_pair's_order": {"agree": 1, "disagree": 0}, "mean_difference": 0.1, "mean_absolute_difference_as_percent_of_the_mean_size": 20.8, "mean_absolute_difference_in_changes_between_members_as_percent_of_their_mean_size": 20.0}}}, {"quantity": "the desorption energy of the lowest adsorbed product found, in eV", "methods_and_checks": ["Plane-wave PAW DFT on slabs in the DFT code, with no zero-point terms. A learned potential proposed the structures, r²SCAN+rVV10 converged them, and any other method is a single point on those. This sort of step hasn't been checked against measurements. In a related check of 14 measured bonds of H, O, Cl and I atoms to metals, r²SCAN+rVV10 overbound by a mean 12% (28% in the four with a halogen), where RPBE erred by 5%. RPBE has no dispersion term, so can put a state that dispersion binds, as it does a large adsorbed molecule, far too high. The methods' agreement is therefore also counted without it."], "members": [{"member": "F", "note": "Its own record lists a doubt. One of its adsorbed product's ligands still sits in a hollow of the terrace.", "r²SCAN+rVV10": 5.73, "rev-vdW-DF2": 5.09, "RPBE": 3.26}, {"member": "Cl", "note": "Its own record lists a doubt. One of its adsorbed product's ligands still sits in a hollow of the terrace.", "r²SCAN+rVV10": 6.24, "rev-vdW-DF2": 5.58, "RPBE": 3.61}], "agreement": {"margin": 0.03, "all methods but RPBE": {"on_each_member's_sign": {"agree": 2, "disagree": 0}, "on_each_pair's_order": {"agree": 1, "disagree": 0}}, "all methods": {"on_each_member's_sign": {"agree": 2, "disagree": 0}, "on_each_pair's_order": {"agree": 1, "disagree": 0}}, "rev-vdW-DF2 against r²SCAN+rVV10": {"on_each_member's_sign": {"agree": 2, "disagree": 0}, "on_each_pair's_order": {"agree": 1, "disagree": 0}, "mean_difference": -0.65, "mean_absolute_difference_as_percent_of_the_mean_size": 10.9, "mean_absolute_difference_in_changes_between_members_as_percent_of_their_mean_size": 3.9}, "RPBE against r²SCAN+rVV10": {"on_each_member's_sign": {"agree": 2, "disagree": 0}, "on_each_pair's_order": {"agree": 1, "disagree": 0}, "mean_difference": -2.55, "mean_absolute_difference_as_percent_of_the_mean_size": 42.6, "mean_absolute_difference_in_changes_between_members_as_percent_of_their_mean_size": 31.4}}}, {"quantity": "the reaction energy, to the product in the gas, in eV", "methods_and_checks": ["Plane-wave PAW DFT on slabs in the DFT code, with no zero-point terms. A learned potential proposed the structures, r²SCAN+rVV10 converged them, and any other method is a single point on those. This sort of step hasn't been checked against measurements. In a related check of 14 measured bonds of H, O, Cl and I atoms to metals, r²SCAN+rVV10 overbound by a mean 12% (28% in the four with a halogen), where RPBE erred by 5%. RPBE has no dispersion term, so can put a state that dispersion binds, as it does a large adsorbed molecule, far too high. The methods' agreement is therefore also counted without it."], "members": [{"member": "F", "note": "Its own record lists a doubt. One of its adsorbed product's ligands still sits in a hollow of the terrace.", "r²SCAN+rVV10": 6.06, "rev-vdW-DF2": 5.38, "RPBE": 3.72}, {"member": "Cl", "note": "Its own record lists a doubt. One of its adsorbed product's ligands still sits in a hollow of the terrace.", "r²SCAN+rVV10": 6.87, "rev-vdW-DF2": 6.17, "RPBE": 4.31}], "agreement": {"margin": 0.03, "all methods but RPBE": {"on_each_member's_sign": {"agree": 2, "disagree": 0}, "on_each_pair's_order": {"agree": 1, "disagree": 0}}, "all methods": {"on_each_member's_sign": {"agree": 2, "disagree": 0}, "on_each_pair's_order": {"agree": 1, "disagree": 0}}, "rev-vdW-DF2 against r²SCAN+rVV10": {"on_each_member's_sign": {"agree": 2, "disagree": 0}, "on_each_pair's_order": {"agree": 1, "disagree": 0}, "mean_difference": -0.69, "mean_absolute_difference_as_percent_of_the_mean_size": 10.7, "mean_absolute_difference_in_changes_between_members_as_percent_of_their_mean_size": 2.5}, "RPBE against r²SCAN+rVV10": {"on_each_member's_sign": {"agree": 2, "disagree": 0}, "on_each_pair's_order": {"agree": 1, "disagree": 0}, "mean_difference": -2.45, "mean_absolute_difference_as_percent_of_the_mean_size": 37.9, "mean_absolute_difference_in_changes_between_members_as_percent_of_their_mean_size": 27.2}}}]}